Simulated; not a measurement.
{"formula": "Ti2RhIrAs2", "space_group": "Pm", "property": "point defect", "of": {"defect": "Rh vacancy", "site": ["Rh", "1a", 0.187, 0, 0.5628]}, "method": {"name": "HSE06 supercell at one k-point, with the atoms held where r²SCAN left them after a search in PBEsol, and corrected for its size", "program": "VASP 6.6.1, with our DFT code for the band gap and the permittivities, and pydefect 0.10.1 for the correction"}, "notes": ["This method has missed carriers that trap themselves on low-spin Co in its oxides, so it may miss one on Ir and Rh here, and a level near a band edge may in truth be deeper.", "Each charge's spin was chosen at a k-point that splits degenerate levels, and in PBEsol unless another came close there, so a higher one may be the true one.", "The remaining notes are on the crystal's structure and ground state.", "The gap in r²SCAN is typically 20 to 30% too narrow, by our tests."], "caution": "Some of these results are doubtful; see the notes after them.", "structure": {"cell": {"a": 7.2, "b": 4.158, "c": 13.784, "beta": 100.03}, "sites": [["Ti", "1a", 0, 0, 0], ["Ti", "1a", 0.2481, 0, 0.7498], ["Ti", "1a", 0.4985, 0, 0.5006], ["Ti", "1a", 0.7496, 0, 0.2486], ["Ti", "1b", 0.0017, 0.5, 0.5008], ["Ti", "1b", 0.2491, 0.5, 0.2484], ["Ti", "1b", 0.4999, 0.5, 0.0008], ["Ti", "1b", 0.7517, 0.5, 0.751], ["Rh", "1a", 0.187, 0, 0.5628], ["Rh", "1a", 0.6875, 0, 0.0615], ["Rh", "1a", 0.9373, 0, 0.8132], ["Rh", "1b", 0.1865, 0.5, 0.0616], ["Ir", "1a", 0.4375, 0, 0.3124], ["Ir", "1b", 0.4377, 0.5, 0.813], ["Ir", "1b", 0.688, 0.5, 0.5627], ["Ir", "1b", 0.9373, 0.5, 0.3127], ["As", "1a", 0.1251, 0, 0.3755], ["As", "1a", 0.3745, 0, 0.1239], ["As", "1a", 0.6256, 0, 0.8752], ["As", "1a", 0.8759, 0, 0.6259], ["As", "1b", 0.1239, 0.5, 0.875], ["As", "1b", 0.374, 0.5, 0.625], ["As", "1b", 0.6247, 0.5, 0.375], ["As", "1b", 0.8744, 0.5, 0.1241]], "relaxed_in": "r²SCAN", "starting_structure": "a calculated one from the Open Quantum Materials Database"}, "values": {"host_band_gap_eV": 1.73, "stable_charges": [1, 0, -1], "further_charges_may_be_stable": true, "transition_levels": [{"charges": "+1/0", "above_valence_band_eV": 0.99, "below_conduction_band_eV": 0.73}, {"charges": "0/-1", "above_valence_band_eV": 1.01, "below_conduction_band_eV": 0.71}]}, "ground_state": {"method": "r²SCAN", "program": "our DFT code", "energy_above_hull_meV_per_atom": 0, "magnetic_order": "none"}, "notes_on_the_results": {"notes": ["Charges from +3 to −3 were calculated, in a supercell of 96 atoms whose images lie 11.0 Å apart. There, at one mean-value k-point, away from Γ, VASP relaxed 17 defect structures with PBEsol, and then, with r²SCAN, the best at each charge that the defect held. A relaxation stops, often at its first step in the second functional, once it is predicted to gain under 4 meV more in the first or 8 meV in the second, and that gain is counted. One that runs out of steps may have up to 50 meV left. The size correction (after Kumagai and Oba) uses a static permittivity of 24. Of three sites it is on the one that is lowest at a charge of +1, by 0.00 and 0.02 eV in PBEsol. Its other charges were started only there, and on another site its levels may differ. Of the four sites that Rh has, only three were calculated.", "VASP then ran HSE06 on five of the defect's structures and on the perfect cell, with the atoms held. Those are the states that were stable in r²SCAN or might become so, and the hybrid hasn't tested any other charge. The valence-band top is the perfect cell's highest level, moved by r²SCAN's step from its k-point to the true top, and the gap of 1.7 eV is HSE06's by our DFT code. These values leave out spin–orbit coupling, which narrows the ground state's gap by 0.10 eV.", "A charge of −2 or −3 isn't counted, since its last carriers may belong to the host, and stay near the defect only in so small a cell. But it may be a real state of the defect.", "As the Fermi level rises through the gap, the defect's charge seems to go from +1 to 0, then −1, then −2, then −3. (+1/0) lies 0.99 eV above the valence-band top and 0.73 eV below the conduction-band bottom. (0/−1) lies 1.01 eV above the valence-band top and 0.71 eV below the conduction-band bottom. (−1/−2) isn't settled, and came out 1.28 eV above the valence-band top and 0.45 eV below the conduction-band bottom. (−2/−3) isn't settled, and came out 1.33 eV above the valence-band top and 0.40 eV below the conduction-band bottom.", "Counting from the valence-band top, the study from r²SCAN's energies, in the same gap, has (+1/−1) at 1.01 eV. Not all of that study's levels are settled.", "At a charge of +1, its 4 nearest Ti (at first 2.54 Å away) move about 0.2 Å inwards, and its 4 nearest As (at first 2.54 Å away) move about 0.05 Å inwards. At a charge of 0, with one unpaired electron and 63% of the atoms' spin on four Ti, its 4 nearest Ti (at first 2.54 Å away) move about 0.2 Å inwards, and its 4 nearest As (at first 2.54 Å away) move about 0.05 Å inwards. At a charge of −1, with two unpaired electrons and 65% of the atoms' spin on four Ti, its 4 nearest Ti (at first 2.54 Å away) move about 0.25 Å inwards, and its 4 nearest As (at first 2.54 Å away) move about 0.05 Å inwards. At a charge of −2, with one unpaired electron and 65% of the atoms' spin on four Ti, its 4 nearest Ti (at first 2.54 Å away) move about 0.3 Å inwards, and its 4 nearest As (at first 2.54 Å away) move about 0.1 Å inwards. At a charge of −3, its 4 nearest Ti (at first 2.54 Å away) move about 0.3 Å inwards, and its 4 nearest As (at first 2.54 Å away) move about 0.1 Å inwards.", "The study in r²SCAN has these doubts, which the hybrid hasn't tested. A separate search, for the crystal's doping limits, found this defect lower, with a formation energy at the valence-band top of 4.26 eV at a charge of −2, though perhaps on another site. So a stable charge or a level may be missing or wrong here.", "The charge 0 is stable by only 0.01 eV, which is within this method's error, so it may not be stable at all."], "on_the_method": {"known_error": "This sort of defect wasn't checked systematically, but donors' levels deeper than 0.1 eV were 0.3 eV from measured ones on average, and anion vacancies' 0.5 eV."}}, "run_times": {"this_property": ["Our DFT code, r²SCAN single point (24 atoms, 30 k-points): 29 s on 4 vCPUs (AMD EPYC).", "Our DFT code, HSE06 single point with band energies (24 atoms, 40 k-points, bands at 4 k-points): 4.5 min on 32 vCPUs (AMD EPYC).", "Our DFT code, r²SCAN single point with band energies (24 atoms, 48 k-points, bands at 4 k-points): 16 s on 16 vCPUs (AMD EPYC).", "Our DFT code, r²SCAN DFPT Γ-point phonons, permittivity and Born charges with their ground state (24 atoms, 70 k-points, further k-points of its own for the field's response): 5.5 min on 16 vCPUs (AMD EPYC).", "pydefect, finite-size charge corrections, 23 runs: 2 to 4 s each on 4 vCPUs, summing to 67 s.", "Its runs, timed or not, include those on the perfect crystal, and the semilocal search for the defect's structures."]}}